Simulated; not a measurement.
{"formula": "KHg2AuCl8", "space_group": "P-1", "property": "relaxed structure and formation energy", "method": {"name": "r²SCAN+rVV10", "program": "dft", "known_error": "On crystals of molecules or chains in our tests, it missed measured formation enthalpies by 0.07 eV per atom and volumes by 3% on average. Its competing phases and elements may have used any of our builds. Put on one zero, their energies agreed within 0.13 meV per atom in nine of ten, but about one magnetic run in fifty ended in another state."}, "notes": ["The values with spin–orbit coupling rest on a further run, with no atom moved. All the others leave it out.", "The hull is built from a list of measured and predicted phases of these elements, in the same method. Most of those were relaxed by a learned potential and then loosely by DFT, which in a few left the potential's cell as it was.", "In our tests the cohesive energies of 22 transition metals missed by 0.4 eV per atom on average, and a compound carries its elements' errors in proportion.", "A label such as Cl1 counts that element's sites, in the structure's order.", "The formation energy is relative to bcc K, solid Hg, fcc Au and Cl₂ molecules.", "Our list of phases has no other structure of this formula, so none was compared.", "In our tests on compounds of Rh, Ir, Pd, Pt or Au with oxygen or a halogen, the gap in r²SCAN+rVV10 was typically 30 to 50% narrower than HSE06's, which may itself be too wide."], "caution": "Some of these results are doubtful; see the notes after them.", "values": {"formation_energy_eV_per_atom": -0.957, "energy_above_hull_meV_per_atom": 48, "cohesive_energy_eV_per_atom": 2.35, "band_gap_eV": 1.83, "gap_is_direct": false, "least_direct_gap_eV": 1.88, "density_g_per_cm3": 4.56, "volume_Å3_per_atom": 27.95, "magnetic_order": "none", "formation_energy_with_spin_orbit_eV_per_atom": -0.96, "band_gap_with_spin_orbit_eV": 1.83, "least_direct_gap_with_spin_orbit_eV": 1.88, "dimensions_of_bonding": 1, "is_polar": false, "nearest_neighbours_Å": {"Au–Cl": 2.3, "Hg–Cl": 2.31, "K–Cl": 3.0}, "neighbours": {"K": "6 Cl (2 at 3.00, 2 at 3.14 and 2 at 3.31 Å)", "Hg": "5 Cl (2 at 2.31 to 2.32 and 3 at 3.08 to 3.23 Å, the nearest two 175° apart) [1 more Cl at 3.38 Å]", "Au": "4 Cl (2 at 2.30 and 2 at 2.31 Å) [AuCl₄ square]", "Cl1": "1 Au at 2.30 Å and 1 K at 3.00 Å", "Cl2": "1 Au at 2.31 Å, 1 K at 3.14 Å and 1 Hg at 3.15 Å", "Cl3": "2 Hg at 2.31 and 3.08 Å (93° apart)", "Cl4": "2 Hg at 2.32 and 3.23 Å and 1 K at 3.31 Å"}, "shortest_distances_of_other_pairs_Å": {"Hg–Hg": 3.93}, "lowest_mixture_of_other_formulas": [{"formula": "HgCl2", "space_group": "Pnma", "share_of_atoms": 0.5, "formation_energy_eV_per_atom": -0.845, "structure_is_from": "the Materials Project"}, {"formula": "KAuCl4", "space_group": "P2_1/c", "share_of_atoms": 0.5, "formation_energy_eV_per_atom": -1.166, "structure_is_from": "the Materials Project"}], "energy_above_that_mixture_meV_per_atom": 48}, "structure": {"cell": {"a": 6.252, "b": 7.26, "c": 8.257, "alpha": 82.93, "beta": 64.4, "gamma": 86.62}, "sites": [["K", "1a", 0, 0, 0], ["Hg", "2i", 0.4729, 0.5118, 0.2703], ["Au", "1b", 0, 0, 0.5], ["Cl", "2i", 0.2305, 0.8595, 0.6354], ["Cl", "2i", 0.2938, 0.9218, 0.2288], ["Cl", "2i", 0.214, 0.3815, 0.5537], ["Cl", "2i", 0.2471, 0.3839, 1.0166]], "relaxed_in": "r²SCAN+rVV10", "before_relaxation": {"source": "a calculated one from the Alexandria database", "space_group": "P-1", "cell": {"a": 6.882, "b": 7.465, "c": 8.573, "alpha": 85.75, "beta": 74.34, "gamma": 86.45}, "sites": [["K", "1a", 0, 0, 0], ["Hg", "2i", 0.4907, 0.5389, 0.2692], ["Au", "1b", 0, 0, 0.5], ["Cl", "2i", 0.2231, 0.8943, 0.6496], ["Cl", "2i", 0.2377, 0.9109, 0.2659], ["Cl", "2i", 0.2605, 0.4026, 0.4899], ["Cl", "2i", 0.284, 0.3567, 0.9711]]}}, "notes_on_the_results": {"notes": ["DFT reaches this structure both by itself and after a learned potential has taken the relaxation's first steps. No distortion of lower symmetry was looked for, except any that an order of spins or orbitals brings, so the crystal may be unstable against one.", "The crystal's relaxation moved far from the starting structure.", "Through its 5 Cl, Hg shares edges with 2 Hg, and a corner with 1 Au. Through its 4 Cl, Au shares corners with 2 Hg. That count leaves out K.", "The strongest bonds, judged by their lengths, form chains, and the shortest contact between those is Hg–Cl at 3.08 Å.", "No moments survive from a start with parallel spins.", "The band gap is indirect, from the zone-boundary point k = (0.5, 0, 0) to the zone-boundary point k = (0.5, 0.5, 0.5). The least direct gap lies at the zone-boundary point k = (0.5, 0.5, 0.5). Here k is in the reciprocal axes of the conventional cell."]}, "run_times": {"relaxation_and_ground_state": ["The learned potential PET-MAD, first guess at the structure, which DFT may not use (12 atoms): 13 s on 4 vCPUs (Intel Xeon).", "r²SCAN+rVV10 single point, 2 runs (12 atoms, spin-polarised): 7 s (24 k-points) and 11 s (36 k-points) on 16 vCPUs.", "r²SCAN+rVV10 single point (12 atoms, 24 k-points): 10 s on 4 vCPUs (Intel Xeon).", "r²SCAN+rVV10 relaxation, 5 runs (12 atoms): from 5 s (36 k-points, 2 steps) to 19 s (36 k-points, 11 steps) on 16 vCPUs (Intel Xeon), summing to 56 s.", "r²SCAN+rVV10 single point with band energies, 2 runs (12 atoms, 36 k-points): 12 s (bands at 45 k-points) and 15 s (bands at 141 k-points) on 16 vCPUs (Intel Xeon).", "r²SCAN+rVV10+SOC single point with band energies (12 atoms, 24 k-points, bands at 12 k-points): 16 s on 16 vCPUs (Intel Xeon).", "Together these used 33 vCPU-minutes."]}}